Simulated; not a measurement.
{"formula": "Ca2Sn2Bi", "space_group": "P4/mbm", "property": "orbital make-up of the electronic states", "method": {"name": "r²SCAN+rVV10, with Löwdin's projections of the states", "program": "our DFT code", "known_error": "In our tests on 61 crystals, our DFT code and VASP agreed within 0.05 eV on a centre and 1 point on a share nine times in ten, but another choice of orbitals often changes a share by 10 to 60% of itself, and typically moves a centre by 0.1 eV, or by 0.3 for an early metal's d and 0.7 for a metal's p."}, "notes": ["Our DFT code projects the states on free atoms' orbitals, made orthogonal by Löwdin's method, and our own script averages over energy, so counts and shares are approximate.", "A shell's centre is the mean energy of the middle 80% of its filled states, over all its element's atoms, and its marks are the means around their 10% and 90% points. Its count includes its share of the bonds, so a formally empty shell has one too.", "Energies are from the Fermi level, and states are counted down to −17 eV. A shell may have gaps between its marks, so its centre is a mean and needn't be a level. Weight in a distant band can pull a mark far out, and the centre too.", "Densities of states are of both spins, and are converged to about 5%, except beside narrow peaks and in dips. Those at the Fermi level are averaged over about 0.1 eV, so beside a steep edge they take in its tail.", "The rest of the states lies in shells that aren't named, such as most elements' outer s, or in no orbital, as between the atoms. Most metals' empty p shells aren't projected on, so their neighbours' counts and shares take in part of that weight.", "The empty d shell of Ca is projected on for the shares, and not for the counts.", "The d shell of Ca is wide enough to take in part of the neighbours' states, so its weight at the Fermi level can be too high.", "These states are calculated without spin–orbit coupling, which would split Bi 6p and Sn 5p."], "structure": {"cell": {"a": 8.086, "c": 4.566}, "sites": [["Ca", "4g", 0.1749, 0.6749, 0], ["Sn", "4h", 0.376, 0.876, 0.5], ["Bi", "2b", 0, 0, 0.5]], "relaxed_in": "r²SCAN+rVV10", "starting_structure": "a calculated one from the Alexandria database"}, "values": {"filled_shells": {"Sn 5s": {"electrons_per_atom": 1.6, "centre_eV": -7.26, "lower_mark_eV": -9.1, "upper_mark_eV": -3.4}, "Sn 5p": {"electrons_per_atom": 3.4, "centre_eV": -2.19, "lower_mark_eV": -5.7, "upper_mark_eV": -0.6}, "Bi 6s": {"electrons_per_atom": 1.9, "centre_eV": -10.91, "lower_mark_eV": -11.6, "upper_mark_eV": -4.6}, "Bi 6p": {"electrons_per_atom": 3.5, "centre_eV": -2.73, "lower_mark_eV": -6.0, "upper_mark_eV": -0.9}}, "states_at_the_fermi_level_per_eV_per_atom": 0.23, "mean_states_per_eV_per_atom_in_ranges_from_the_fermi_level": {"−1.5 to 0 eV": 0.55, "−0.3 to 0 eV": 0.28, "0 to 0.3 eV": 0.27, "0 to 1.5 eV": 0.4}, "shares_at_the_fermi_level_percent": {"Sn 5p": 44, "Ca 3d": 28, "Bi 6p": 17, "Sn 5s": 3, "Bi 6s": 3, "the rest": 4}, "states_at_the_fermi_level_per_eV_per_atom_of_its_element": {"Ca 3d": 0.16, "Sn 5s": 0.019, "Sn 5p": 0.26, "Bi 6s": 0.035, "Bi 6p": 0.2}}, "ground_state": {"method": "r²SCAN+rVV10", "program": "our DFT code", "energy_above_hull_meV_per_atom": 64, "magnetic_order": "none"}, "notes_on_the_results": {"notes": ["Within 1.5 eV of the Fermi level the density of states, per eV and atom and averaged over about 0.1 eV, is highest (0.83) at −1.05 eV. Within 1.5 eV of the Fermi level it is lowest (0.23) at the Fermi level."]}, "run_times": {"this_property": ["Our DFT code, r²SCAN+rVV10 single point with density of states, 2 runs (10 atoms, 200 k-points, 960-point k-mesh for the density of states): 21 s each on 16 vCPUs (AMD EPYC).", "Of these, the runs added for the analysis of the shells (methods run: r²SCAN+rVV10) used 5.6 vCPU-minutes.", "Of these, the runs added for the analysis of the Fermi level (methods run: r²SCAN+rVV10) used 5.6 vCPU-minutes.", "A calculation may also rest on runs that weren't added for it."]}}